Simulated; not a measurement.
{"formula": "FeCoGaGe", "space_group": "F-43m", "property": "orbital make-up of the electronic states", "method": {"name": "r²SCAN, with Löwdin's projections of the states", "program": "our DFT code", "known_error": "In our tests on 61 crystals, our DFT code and VASP agreed within 0.05 eV on a centre and 1 point on a share nine times in ten, but another choice of orbitals often changes a share by 10 to 60% of itself, and typically moves a centre by 0.1 eV, or by 0.3 for an early metal's d and 0.7 for a metal's p."}, "notes": ["Our DFT code projects the states on free atoms' orbitals, made orthogonal by Löwdin's method, and our own script averages over energy, so counts and shares are approximate.", "A shell's centre is the mean energy of the middle 80% of its filled states, over all its element's atoms, and its marks are the means around their 10% and 90% points. Its count includes its share of the bonds, so a formally empty shell has one too.", "Energies are from the Fermi level, and states are counted down to −12 eV, or −17 for Ga 4s, Ga 4p, Ge 4s and Ge 4p. A shell may have gaps between its marks, so its centre is a mean and needn't be a level. Weight in a distant band can pull a mark far out, and the centre too.", "Densities of states are of both spins, and are converged to about 5%, except beside narrow peaks and in dips. Those at the Fermi level are averaged over about 0.1 eV, so beside a steep edge they take in its tail.", "The rest of the states lies in shells that aren't named, such as most elements' outer s, or in no orbital, as between the atoms. Most metals' empty p shells aren't projected on, so their neighbours' counts and shares take in part of that weight.", "The remaining notes are on the crystal's structure and ground state.", "r²SCAN puts the magnetic metals Cr, Fe and Co too low in energy beside many of their compounds, so one that has been made can seem unstable, most of all where that element is among its competing phases.", "r²SCAN can give a metal moments that are too large, or that the real one lacks, and can choose the wrong order."], "caution": "The crystal's structure or ground state is in some doubt; see the notes after the results.", "values": {"filled_shells": {"Fe 3d": {"electrons_per_atom": 7.0, "centre_eV": -2.03, "lower_mark_eV": -4.6, "upper_mark_eV": -0.6}, "Co 3d": {"electrons_per_atom": 8.1, "centre_eV": -1.88, "lower_mark_eV": -4.1, "upper_mark_eV": -0.7}, "Ga 4s": {"electrons_per_atom": 1.1, "centre_eV": -7.88, "lower_mark_eV": -11.5, "upper_mark_eV": -3.7}, "Ga 4p": {"electrons_per_atom": 2.3, "centre_eV": -5.02, "lower_mark_eV": -11.0, "upper_mark_eV": -1.4}, "Ge 4s": {"electrons_per_atom": 1.3, "centre_eV": -10.03, "lower_mark_eV": -12.4, "upper_mark_eV": -5.2}, "Ge 4p": {"electrons_per_atom": 2.9, "centre_eV": -5.06, "lower_mark_eV": -8.7, "upper_mark_eV": -1.9}}, "states_at_the_fermi_level_per_eV_per_atom": 0.29, "mean_states_per_eV_per_atom_in_ranges_from_the_fermi_level": {"−1.5 to 0 eV": 1.1, "−0.3 to 0 eV": 0.31, "0 to 0.3 eV": 0.42, "0 to 1.5 eV": 0.49}, "shares_at_the_fermi_level_percent": {"Fe 3d": 38, "Co 3d": 35, "Ge 4p": 8, "Ga 4p": 8, "Ge 4s": 3, "Ga 4s": 3, "the rest": 6}, "states_at_the_fermi_level_per_eV_per_atom_of_its_element": {"Fe 3d": 0.44, "Co 3d": 0.4, "Ga 4s": 0.03, "Ga 4p": 0.087, "Ge 4s": 0.04, "Ge 4p": 0.09}}, "structure": {"cell": {"a": 5.757}, "sites": [["Fe", "4a", 0, 0, 0], ["Co", "4b", 0.5, 0.5, 0.5], ["Ga", "4c", 0.25, 0.25, 0.25], ["Ge", "4d", 0.75, 0.75, 0.75]], "relaxed_in": "r²SCAN", "starting_structure": "a calculated one from the Alexandria database"}, "ground_state": {"method": "r²SCAN", "program": "our DFT code", "energy_above_hull_meV_per_atom": 213, "magnetic_order": "antiferromagnetic"}, "notes_on_the_results": {"notes": ["Within 1.5 eV of the Fermi level the density of states, per eV and atom and averaged over about 0.1 eV, is highest (1.72) at −1.40 eV. It stays above half of that from −2.38 to −0.38 eV, which reaches beyond those 1.5 eV. Within 1.5 eV of the Fermi level it is lowest (0.29) at the Fermi level.", "The remaining notes are on the crystal's structure and ground state.", "In its magnetic order, a distortion strains the crystal by up to 1.7%, which is averaged out in the structure that is given."]}, "run_times": {"this_property": ["Our DFT code, r²SCAN single point with density of states (8 atoms, 486 k-points, 2,816-point k-mesh for the density of states, spin-polarised): 1.8 min on 16 vCPUs (Intel Xeon)."]}}